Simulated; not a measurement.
{"title": "CH₃Cl breaking its C–Cl bond, on bare In₀.₅Ga₀.₅As(110)", "sort": "an etchant's dissociation", "process": "chemical etching, by neutral molecules or atoms in a vacuum, with no ions, light or solvent", "equation": "the surface + CH₃Cl(g) → CH₃ (on 1 As) + Cl (on 1 In)", "notation": "A star marks an atom that is bound to the rest of the solid, a dot a dangling bond, and (g) one molecule or atom in the gas.", "surface": "bare In₀.₅Ga₀.₅As(110).", "molecules": ["CH₃Cl, chloromethane"], "series": [{"series": "A molecule breaks one of its bonds on a bare surface (the surface: bare In₀.₅Ga₀.₅As(110))", "what_changes": "the etchant", "here": "CH₃Cl"}, {"series": "A molecule breaks one of its bonds on a bare surface (the etchant: CH₃Cl)", "what_changes": "the surface and its site", "here": "bare In₀.₅Ga₀.₅As(110)"}], "method": {"slab": "The slab was cut from the bulk crystal, with 5 atomic layers and a bare, relaxed back. The lowest 2 are held. For this record DFT relaxed all but the 24 held atoms of the slab's 60 (Ga₁₅In₁₅As₃₀), in a periodic cell of 10.16 by 14.35 Å at 90° (1.46 nm²) that is 25 Å high. The cell's sides and the held atoms' places were set beforehand, with our DFT code, another plane-wave PAW code.", "dft": "Plane-wave PAW DFT in VASP 6.6.1, with a cutoff of 500 eV, a 2×2 mesh of k-points shifted from Γ by 0.5 and 0.5 of a step, Gaussian smearing of 0.01 eV and a dipole correction. Each gas is one molecule in a box, at the same cutoff. The PAW datasets are VASP's As_GW, As_d, C_GW_new, Cl_h, Ga_d, H_GW and In_d, whose projectors are applied in real space on slabs. Of an element's two, the one with the d shell as valence is for its atoms in the bonds that the search named, those that leave, those bound to N, O or F before the step, and a gas's. Structures were converged on r²SCAN+rVV10's own forces, to 0.045 eV/Å unless a doubt says otherwise, by our optimiser, in which a learned potential only chooses the next point. Each energy is then a single point from a fresh start, with its total moment held at a whole number. Where a closed shell on a slab had orbitals that polarise easily, or a narrow gap, a start with opposed moments was tried too, and a triplet if that won, if the gap was narrow or, in r²SCAN+rVV10, if one atom had filled and empty levels close together. A molecule with a small gap was tried at other total moments. Other methods began from r²SCAN+rVV10's moments, and on a slab kept an open shell's total. The lowest state is given, and that search can miss a lower one. The values in HSE06-D3(BJ), rev-vdW-DF2 and RPBE are such single points on r²SCAN+rVV10's structures, and not those methods' own minima or saddles. RPBE has no dispersion term, so can put a state that dispersion binds, as it does a large adsorbed molecule, far too high. Short launches in RPBE start each run, seed its spins, and print the charges of r²SCAN+rVV10's orbitals, which they then hold still. Their energies and forces, of which VASP can warn, aren't used. HSE06's exact exchange is on VASP's coarser grid (PRECFOCK = Fast), which by an estimate puts about 1% of such cases off by 0.02 to 0.05 eV, or over 10% of a small value.", "search": "Paths were searched with the potential PET-MAD (PET-MAD-S 1.6, learned from r²SCAN without spin), with D3(BJ) added. From 12 choices of reacting atoms it relaxed 101 poses with the bonds half made, tried to climb from 16 of them to saddles, and drove the bonds from 10 other starts, and found 19 paths, repeats included. The choices were of these sorts: with only Cl drawn to In; with only Cl drawn to Ga; with Cl drawn to In and C to As; with Cl drawn to Ga and C to As; with Cl drawn to In and C to Ga; with Cl drawn to Ga and C to In. 5 of the lowest paths were then tried in DFT. The record gives one that runs downhill from the gas if there is one, and otherwise the lowest, preferring those without side reactions. Each saddle has a negative curvature in DFT, and was followed down on both sides. A lower path, or another reaction altogether, may exist. Any barrier between the gas and the path's start wasn't searched for in DFT. Beside those counts, a second search from 40 new starts, with another learned potential, offered DFT two further paths. The path that is given came from it. The lowest product was sought from poses of the whole gas, and then by 193 relaxations in another learned potential, with the fragments set down at random sites or as in like cases' products. DFT relaxed 4 of the forms that those searches gave. The times that are listed leave out those searches' runs on the potentials.", "zero_point_terms": "They are harmonic, from the vibrations of 9 atoms at and around the reacting bonds, with all the others held. DFT's are from central differences of 0.03 Å, which soften the turning of an X–H, so that a free H₂'s or HF's reads up to about 200i cm⁻¹. "}, "known_errors": ["This sort of step hasn't been checked against measurements. Where 17 saddles from the same search were set against experiments, mostly for small molecules on silicon and metals, r²SCAN+rVV10's energy from the gas was off by 0.38 eV on average (70% of their mean size), and too low in 16. These checks, and any counts of repeated searches, are from calculations in our DFT code, another code. The quickest 26 of 28 steps that were searched afresh in both codes had the same sort of outcome, though in one a search found only a part of the path. Their r²SCAN+rVV10 barriers and other energies differed by a mean 0.018 eV (under 2%), and by at most 0.05 eV but for two reaction energies (0.13 and 0.28 eV), whose searches probably found different products. The other 2 weren't compared.", "In a random 44 steps with a whole barrier, a harder search from another seed moved that by a mean 0.04 eV (3%), and lowered no highest saddle by over 0.05 eV, but in two it found only a barrier 0.3 or 0.5 eV (5 or 48%) higher. Of eight with a partial or stray path, it lowered one by 1.05 eV (75% of those barriers' mean). Of 11 with no barrier, it gave a saddle in one. ", "Energies are electronic ones, extrapolated to no smearing, with no zero-point, thermal or entropy terms and no spin–orbit coupling. They hold for this slab and coverage, and the slab's size wasn't varied for this case.", "The usual search tries only some starts, at nearby pairs of sites, so for a dissociation it can miss a much easier route, such as an attack from another side or by a farther atom."], "doubts": ["The alloy is modelled as ordered, with alternate cube planes of In and Ga, so that the two alternate along the face's chains."], "reacting_bonds": {"mechanism_searched": "One C–Cl bond parts. The halves were drawn towards open atoms of the surface, but are free to end anywhere, or to part further.", "site_and_mechanism": "with only Cl drawn to In", "bonds_to_break": ["Cl65–C61"], "pairs_that_the_search_drew_together": ["In52–Cl65"]}, "outcome": "One saddle was found on the path. The lowest product found with no other bond of the gas parted is CH₃ (on 1 As) + Cl (on 1 Ga).", "values": [{"quantity": "barrier", "definition": "The energy of the saddle less that of the adsorbed complex. The path itself starts 0.06 eV above the latter, and no barrier between those two was calculated.", "eV": {"r²SCAN+rVV10": 0.62, "HSE06-D3(BJ)": 0.76, "rev-vdW-DF2": 0.59, "RPBE": 0.77}, "agreement": "The slab's 3 methods with dispersion span 0.17 eV, or 27% of r²SCAN+rVV10's value.", "zero_point_term_to_add_eV": {"r²SCAN+rVV10": -0.04}}, {"quantity": "saddle's energy from the gas", "definition": "The energy of the saddle less that of the reactants apart. It's negative where the saddle lies below the gas's level.", "eV": {"r²SCAN+rVV10": 0.04, "HSE06-D3(BJ)": 0.15, "rev-vdW-DF2": 0.12, "RPBE": 0.8}, "agreement": "The slab's 3 methods with dispersion agree on the sign, and span 0.11 eV. RPBE, without dispersion, has the same sign as r²SCAN+rVV10.", "zero_point_term_to_add_eV": {"r²SCAN+rVV10": -0.01}}, {"quantity": "reverse barrier", "definition": "The energy of the saddle less that of the path's end.", "eV": {"r²SCAN+rVV10": 1.53, "HSE06-D3(BJ)": 1.67, "rev-vdW-DF2": 1.43, "RPBE": 1.52}, "agreement": "The slab's 3 methods with dispersion span 0.24 eV, or 16% of r²SCAN+rVV10's value.", "zero_point_term_to_add_eV": {"r²SCAN+rVV10": -0.02}}, {"quantity": "largest rise", "definition": "Each method's own largest rise from one state to a later one, between the reactants and the products, among the states that it calculated. In r²SCAN+rVV10 it's from the adsorbed complex to the saddle.", "eV": {"r²SCAN+rVV10": 0.62, "HSE06-D3(BJ)": 0.76, "rev-vdW-DF2": 0.59, "RPBE": 0.8}, "agreement": "The slab's 3 methods with dispersion span 0.17 eV, or 27% of r²SCAN+rVV10's value.", "zero_point_term_to_add_eV": {"r²SCAN+rVV10": -0.04}}, {"quantity": "adsorption energy", "definition": "The energy of the adsorbed complex less that of the reactants apart. It's negative where the gas binds, before it reacts. Only places near the reacting sites were searched.", "eV": {"r²SCAN+rVV10": -0.58, "HSE06-D3(BJ)": -0.61, "rev-vdW-DF2": -0.48, "RPBE": 0.04}, "agreement": "The slab's 3 methods with dispersion agree on the sign, and span 0.13 eV, or 22% of r²SCAN+rVV10's value. RPBE, without dispersion, has the opposite sign to r²SCAN+rVV10.", "zero_point_term_to_add_eV": {"r²SCAN+rVV10": 0.03}}, {"quantity": "reaction energy", "definition": "The energy of the path's end less that of the reactants apart. It's negative where the step releases energy. The product is the minimum in which this path ends, and may not be the lowest.", "eV": {"r²SCAN+rVV10": -1.49, "HSE06-D3(BJ)": -1.52, "rev-vdW-DF2": -1.31, "RPBE": -0.72}, "agreement": "The slab's 3 methods with dispersion agree on the sign, and span 0.21 eV, or 14% of r²SCAN+rVV10's value. RPBE, without dispersion, has the same sign as r²SCAN+rVV10.", "zero_point_term_to_add_eV": {"r²SCAN+rVV10": 0.01}}, {"quantity": "reaction energy to the lowest product found", "definition": "The energy of the same bond's splitting, to the lowest product of a separate search over sites and conformers, which a learned potential proposed and DFT relaxed. No path to that product was calculated. This case's series take this value. In it C61 is bonded to H62, H63, H64 and As49; Cl65 is bonded to Ga55.", "eV": {"r²SCAN+rVV10": -1.83, "HSE06-D3(BJ)": -1.9, "rev-vdW-DF2": -1.62, "RPBE": -1.04}, "agreement": "The slab's 3 methods with dispersion agree on the sign, and span 0.28 eV, or 15% of r²SCAN+rVV10's value. RPBE, without dispersion, has the same sign as r²SCAN+rVV10."}], "rate_constants": {"about": "log₁₀ of rates in s⁻¹ over one saddle at one site, by harmonic transition-state theory. Each takes its method's energies, and r²SCAN+rVV10's quantum vibrations of the atoms that the zero-point terms cover, with those under 50 cm⁻¹ raised to that. The spread is that of the methods with dispersion. It isn't the whole error, since tunnelling, other paths, anharmonic motion and the other atoms' entropy are left out. None is given where a barrier is too low for the theory, or from a molecule that the method binds by under 3kT. They haven't been checked against measurements, and aren't rates of growth or etching.", "tables": [{"of": "From the gas over the saddle. It's for a free site and an ideal gas at 1 Torr, and holds while adsorbed molecules mostly desorb again. None is given where they would mostly fill the site.", "rates": [{"celsius": 25, "log10_per_second": {"r²SCAN+rVV10": 0.8, "HSE06-D3(BJ)": -0.9, "rev-vdW-DF2": -0.4, "RPBE": -12.0}, "spread_in_decades": 1.7}, {"celsius": 250, "log10_per_second": {"r²SCAN+rVV10": 1.4, "HSE06-D3(BJ)": 0.4, "rev-vdW-DF2": 0.7, "RPBE": -5.9}, "spread_in_decades": 1.0}, {"celsius": 600, "log10_per_second": {"r²SCAN+rVV10": 1.9, "HSE06-D3(BJ)": 1.3, "rev-vdW-DF2": 1.5, "RPBE": -2.5}, "spread_in_decades": 0.6}]}, {"of": "From the adsorbed complex over the saddle. The molecule can desorb instead, so this doesn't rank gases by how readily they react.", "rates": [{"celsius": 25, "log10_per_second": {"r²SCAN+rVV10": 1.9, "HSE06-D3(BJ)": -0.4, "rev-vdW-DF2": 2.3, "RPBE": null}, "spread_in_decades": 2.7}, {"celsius": 250, "log10_per_second": {"r²SCAN+rVV10": 6.2, "HSE06-D3(BJ)": 4.9, "rev-vdW-DF2": 6.4, "RPBE": null}, "spread_in_decades": 1.5}, {"celsius": 600, "log10_per_second": {"r²SCAN+rVV10": 8.5, "HSE06-D3(BJ)": 7.7, "rev-vdW-DF2": 8.7, "RPBE": null}, "spread_in_decades": 1.0}]}, {"of": "Backwards from the path's end over the saddle. ", "rates": [{"celsius": 25, "log10_per_second": {"r²SCAN+rVV10": -13.2, "HSE06-D3(BJ)": -15.5, "rev-vdW-DF2": -11.5, "RPBE": -13.0}, "spread_in_decades": 4.0}, {"celsius": 250, "log10_per_second": {"r²SCAN+rVV10": -2.1, "HSE06-D3(BJ)": -3.4, "rev-vdW-DF2": -1.1, "RPBE": -2.0}, "spread_in_decades": 2.3}, {"celsius": 600, "log10_per_second": {"r²SCAN+rVV10": 3.9, "HSE06-D3(BJ)": 3.1, "rev-vdW-DF2": 4.5, "RPBE": 3.9}, "spread_in_decades": 1.4}]}]}, "states": {"about": "All of these are r²SCAN+rVV10's, unless a key names another method. An atom's number is its place in the cell, and a bonded neighbour is any atom within about 1.3 times the sum of the covalent radii, which at a saddle can be a mere contact. Energies count from the surface before the step, with any arriving gas far away. An imaginary wavenumber is from DFT's curvature along a direction that the optimiser's model gave, so its size is roughly a lower limit. Stiff vibrations are the harmonic ones above 1300 cm⁻¹, of the atoms around the reacting bonds alone. A slab's gap and edges are those of the whole thin slab at its k-points, surface states and underside included, so they aren't the material's own. Those points omit Γ, so they can overstate even the slab's gap, and serve only to compare states. Where a molecule has no bound empty level, its LUMO is a state of its box. The dipole is the whole cell's, and is positive where its positive end is on top. Bader's charges are from VASP's smooth valence density, in basins that critic2 found, and in tests lay up to 0.23 e from those of our DFT code (about 6% of Si's, and 10% of H's). ", "in_order": [{"state": "the surface before the step", "is": "a minimum", "bonded_neighbours_Å": {"In52": "As37 2.59, As60 2.60, As49 2.61"}, "bader_charges_e": {"In52": 0.72}, "gap_eV": {"r²SCAN+rVV10": 1.64, "HSE06-D3(BJ)": 1.97}, "band_edges_from_the_vacuum_eV": {"r²SCAN+rVV10": {"highest_filled": -5.39, "lowest_empty": -3.75}, "HSE06-D3(BJ)": {"highest_filled": -5.54, "lowest_empty": -3.56}}, "dipole_e_Å": 0.0}, {"state": "the arriving gas", "is": "a molecule of CH₃Cl", "lengths_Å": {"Cl65–C61": 1.78}, "stiff_vibrations_per_cm": [1367, 1470, 1471, 3061, 3165, 3166], "bonded_neighbours_Å": {"C61": "H62 1.09, H63 1.09, H64 1.09, Cl65 1.78", "Cl65": "C61 1.78"}, "bader_charges_e": {"C61": 0.17, "Cl65": -0.28}, "homo_lumo_gap_eV": {"r²SCAN+rVV10": 7.01, "HSE06-D3(BJ)": 7.53}}, {"state": "the adsorbed complex", "is": "a minimum off the path, the lowest that was found with the gas whole, which may lie at another site", "energy_eV": -0.58, "lengths_Å": {"Cl65–C61": 1.8, "Cl65–In52": 2.85, "H62–As51": 2.97}, "stiff_vibrations_per_cm": [1356, 1448, 1460, 3044, 3156, 3175], "bonded_neighbours_Å": {"As51": "Ga57 2.43, Ga43 2.48, In54 2.60", "In52": "As37 2.60, As60 2.62, As49 2.62, Cl65 2.85", "C61": "H63 1.09, H64 1.09, H62 1.09, Cl65 1.80", "H62": "C61 1.09", "Cl65": "C61 1.80, In52 2.85"}, "bader_charges_e": {"As51": -0.65, "In52": 0.8, "C61": 0.03, "H62": 0.09, "Cl65": -0.3, "sum over the atoms from the gas": 0.02}, "gap_eV": {"r²SCAN+rVV10": 1.64, "HSE06-D3(BJ)": 1.99}, "dipole_e_Å": 0.33}, {"state": "the path's start", "is": "a minimum", "energy_eV": -0.51, "lengths_Å": {"Cl65–C61": 1.8, "In52–Cl65": 2.83}}, {"state": "the saddle", "is": "a saddle", "energy_eV": 0.04, "lengths_Å": {"Cl65–C61": 2.23, "In52–Cl65": 2.58}, "imaginary_wavenumber_per_cm": 415, "stiff_vibrations_per_cm": [1356, 1384, 3103, 3305, 3313], "bonded_neighbours_Å": {"In52": "Cl65 2.58, As49 2.61, As60 2.63, As37 2.65", "C61": "H62 1.08, H64 1.08, H63 1.08", "Cl65": "In52 2.58"}, "bader_charges_e": {"In52": 0.88, "C61": 0.01, "Cl65": -0.48, "sum over the atoms from the gas": -0.21}, "gap_eV": {"r²SCAN+rVV10": 1.64, "HSE06-D3(BJ)": 2.0}, "dipole_e_Å": -0.02}, {"state": "the path's end", "is": "a minimum", "energy_eV": -1.49, "lengths_Å": {"Cl65–C61": 3.58, "In52–Cl65": 2.43}, "stiff_vibrations_per_cm": [1436, 1453, 3026, 3127, 3142], "bonded_neighbours_Å": {"In52": "Cl65 2.43, As49 2.64, As60 2.64, As37 2.65", "C61": "H64 1.09, H62 1.09, H63 1.09, As59 1.97", "Cl65": "In52 2.43"}, "bader_charges_e": {"In52": 0.96, "C61": -0.38, "Cl65": -0.66, "sum over the atoms from the gas": -0.79}, "gap_eV": {"r²SCAN+rVV10": 1.6, "HSE06-D3(BJ)": 1.98}, "dipole_e_Å": -0.17, "other_bonds_since_the_reactants": "As59–C61 formed"}]}, "structures": {"about": "Positions in Å of the reacting groups and the atoms that hold them, with the vacuum along +z. The minima and saddles are r²SCAN+rVV10's. The slab is periodic in its plane, so two bonded atoms may be printed a cell apart.", "the path's start": "As37 -0.82 -1.25 12.51; As49 -0.67 2.65 14.77; In52 0.27 0.25 14.35; As59 -0.60 -4.94 14.95; As60 2.78 -0.14 14.98; C61 -0.64 -2.11 17.33; H62 -1.45 -2.75 17.01; H63 0.30 -2.41 16.88; H64 -0.56 -2.07 18.42; Cl65 -1.01 -0.44 16.77", "the saddle": "As37 -0.79 -1.21 12.58; As49 -0.67 2.68 14.79; In52 0.24 0.24 14.55; As59 -0.70 -5.01 14.85; As60 2.81 -0.10 14.98; C61 -0.42 -2.79 16.12; H62 -1.26 -2.58 15.47; H63 0.59 -2.69 15.77; H64 -0.60 -3.24 17.08; Cl65 -0.56 -0.68 16.83", "the path's end": "As37 -0.81 -1.18 12.54; As49 -0.65 2.64 14.78; In52 0.14 0.12 14.64; As59 -0.74 -5.14 14.63; As60 2.74 -0.10 15.00; C61 0.24 -4.33 16.13; H62 0.02 -3.26 16.18; H63 1.30 -4.50 15.95; H64 -0.06 -4.82 17.06; Cl65 -1.02 -0.99 16.45"}, "run_times": ["search for the step's paths with the learned potential PET-MAD and D3(BJ) (65 atoms): 2,205 s on 16 vCPUs (AMD EPYC).", "starts for a second search with the learned potential PET-MAD and D3(BJ) (65 atoms): 197 s on 8 vCPUs (AMD EPYC).", "searches for saddles and their ends with a learned potential, and not DFT (65 atoms): 130 s on one shared H100.", "single points on a second search's paths with the learned potential PET-MAD and D3(BJ) (65 atoms): 36 s on 4 vCPUs (AMD EPYC).", "r²SCAN+rVV10 relaxation in VASP, with the learned potential PET-MAD choosing the steps, 8 runs (60 to 65 atoms): 914 to 1,425 s each on 32 vCPUs (AMD EPYC, Intel Xeon).", "r²SCAN+rVV10 single point in VASP, after a rough start in RPBE, 11 runs (60 to 65 atoms): 1,080 to 2,122 s each on 32 vCPUs (AMD EPYC, Intel Xeon).", "r²SCAN+rVV10 relaxation of a molecule in VASP, with the learned potential PET-MAD choosing the steps (5 atoms): 103 s on 8 vCPUs (AMD EPYC).", "r²SCAN+rVV10 single point of a molecule in VASP, after a rough start in RPBE (5 atoms): 135 s on 8 vCPUs (AMD EPYC).", "r²SCAN+rVV10 search for saddles and their ends in VASP, with the learned potential PET-MAD choosing the steps (65 atoms): 12,981 s on 32 vCPUs (AMD EPYC).", "rev-vdW-DF2 single point in VASP, after a rough start in RPBE, 5 runs (60 to 65 atoms): 856 to 1,228 s each on 32 vCPUs (AMD EPYC, Intel Xeon).", "RPBE single point in VASP, after a rough start in RPBE, 5 runs (60 to 65 atoms): 663 to 1,066 s each on 32 vCPUs (AMD EPYC, Intel Xeon).", "HSE06-D3(BJ) single point in VASP, after a rough start in RPBE, 5 runs (60 to 65 atoms): 5,678 to 15,097 s each on 32 vCPUs (AMD EPYC, Intel Xeon).", "rev-vdW-DF2 single point of a molecule in VASP, after a rough start in RPBE (5 atoms): 41 s on 8 vCPUs (AMD EPYC).", "RPBE single point of a molecule in VASP, after a rough start in RPBE (5 atoms): 19 s on 8 vCPUs (AMD EPYC).", "HSE06-D3(BJ) single point of a molecule in VASP, after a rough start in RPBE (5 atoms): 31 s on 8 vCPUs (AMD EPYC).", "r²SCAN+rVV10 force constants by finite differences in VASP, 4 runs (60 to 65 atoms): 3,844 to 10,475 s each on 32 vCPUs (AMD EPYC).", "r²SCAN+rVV10 force constants by finite differences in VASP (5 atoms): 600 s on 8 vCPUs (AMD EPYC)."]}